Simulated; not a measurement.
{"formula": "Fe4Rh", "space_group": "I4/mmm", "property": "magnetic ground state among collinear orders", "method": {"name": "r²SCAN", "program": "dft", "known_error": "On metals of V to Ni other than oxides and halides in our tests, it told rightly whether a magnet has a net moment or is an antiferromagnet in 82 of 96, made strong magnets' net moments 14% too large on average, and gave moments to 13 of 22 that have no magnetic order. Its competing phases and elements may have used any of our builds. Put on one zero, their energies agreed within 0.13 meV per atom in nine of ten, but about one magnetic run in fifty ended in another state."}, "notes": ["The moments are spins alone, and a site's is that within a sphere whose radius is about 0.4 of its atom's shortest bond.", "A label such as Fe1 counts that element's sites, in the structure's order.", "Moments that are too large can reverse the polarisation's sign, as they do in iron.", "In our tests r²SCAN made most magnetic metals' net moments too large, a few by over half. A weak moment can be several times too large, and even a large one may not be real."], "caution": "Some of these results are doubtful; see the notes after them.", "structure": {"cell": {"a": 2.909, "c": 14.676}, "sites": [["Fe", "4e", 0, 0, 0.2022], ["Fe", "4e", 0, 0, 0.3953], ["Rh", "2a", 0, 0, 0]], "relaxed_in": "r²SCAN", "starting_structure": "a calculated one from the Alexandria database"}, "values": {"magnetic_order": "ferromagnetic", "kind_of_order_is_decided_in_this_method": true, "net_moment_μB_per_formula_unit": 12.26, "magnetisation_T": 2.3, "site_moments_μB": {"Fe1": 2.81, "Fe2": 3.14, "Rh": 0.97}, "spin_polarisation_at_fermi_level_percent": -44, "list_of_orders": [{"order": "parallel spins", "energy_meV_per_magnetic_atom": 0}, {"order": "spins opposed in none of the Fe1–Fe1 pairs at 2.49 Å and all of the Fe2–Fe2 pairs at 3.07 Å", "energy_meV_per_magnetic_atom": 80}, {"order": "spins opposed in all of the Fe1–Fe1 pairs at 2.49 Å and none of the Fe2–Fe2 pairs at 3.07 Å", "energy_meV_per_magnetic_atom": 202}]}, "measured": ["Measured on Fe0.8Rh0.2 (alloy): saturation moment per atom 2.42 μB."], "ground_state": {"method": "r²SCAN", "program": "dft", "energy_above_hull_meV_per_atom": 0}, "notes_on_the_results": {"notes": ["By their coarse meshes of k-points, the list's energies can be several meV off.", "The polarisation is averaged over about 0.1 eV, and is negative since it favours the minority spin.", "This is the lowest state found from 19 collinear starts. The list's distances and energies, per Fe, are from rougher runs with fewer k-points, on the structure relaxed from parallel spins. With the two compared states relaxed and with the full k-points, the best other state lies 81 meV per Fe higher. The list leaves out further states, from +213 up.", "The ground state leaves out spin–orbit coupling, which is strong on Rh, and can change or remove the moments, and with them the order and any gap."]}}